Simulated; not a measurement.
{"title": "On amorphous AlOF, one Al atom takes 2 Me₂amd in exchange for the surface's halide", "sort": "ligand exchange", "process": "A model of a step in thermal atomic layer etching. Materials and reagents are varied systematically, so this pair needn't be a known or workable etch.", "surface": "amorphous AlOF. The reacting atom is one of the top Al atoms, chosen for its bonds to F. As prepared it has 4 F and 2 O as neighbours, of which 1 F is terminal. But the starting surface here is a rebuilt form that a search found, 0.21 eV below the prepared one in r²SCAN+rVV10, in which the Al atom has 4 F and 2 O as neighbours. An O and an F have also traded sites about 5 Å from that atom, which gives 0.05 eV of that gain.", "notation": "Each energy is that of its equation's right side less the left, so it's negative where energy is released. What isn't in square brackets is a gas. Me₂amd is N,N'-dimethylacetamidinate.", "series": [{"series": "On fluorides and fluorinated surfaces, a metal atom takes 2 Me₂amd in exchange for the surface's halide", "what_changes": "the surface", "here": "amorphous AlOF"}, {"series": "On amorphous AlOF, one Al atom takes 2 of an anionic ligand in exchange for the surface's halide", "what_changes": "the ligand", "here": "Me₂amd"}, {"series": "On amorphous AlOF, one Al atom takes one Me₂amd after another", "what_changes": "their number", "here": 2}], "method": {"slab": "The slab is the lowest of 16 melts that were quenched within about 25 ps by the learned potential PET-MAD with D3(BJ). Both its sides were relaxed in r²SCAN+rVV10 before its lowest atoms were held. For this record DFT relaxed all but the 50 held atoms of the slab's 108 (Al₃₆O₃₆F₃₆), in a periodic cell of 11.80 by 11.80 Å at 90° (1.39 nm²) that is 30 Å high.", "dft": "Plane-wave PAW DFT in our DFT code, with a cutoff of 570 eV (around which the plane waves fade out), the Γ point alone, Gaussian smearing of 0.02 eV and a dipole correction. Each gas is one molecule in a box, at the same cutoff. Structures were converged on r²SCAN+rVV10's own forces, to 0.03 eV/Å unless a doubt says otherwise, by our optimiser, in which a learned potential only chooses the next point. Each energy is then a single point with a search for lower electronic states, magnetic ones included. The values in HSE06-D3(BJ), rev-vdW-DF2, RPBE and ωB97M-V are such single points on r²SCAN+rVV10's structures, and not those methods' own minima or saddles. RPBE has no dispersion term, so can put a state that dispersion binds, as it does a large adsorbed molecule, far too high.", "search": "Each changed surface was searched with the potential PET-MAD-S 1.6, learned from r²SCAN without spin, with D3(BJ) added, in 432 to 672 relaxations from random starts, short hot dynamics, ligands placed anew and hops of anions. Only forms in which every ligand is whole and bonded to the reacting atom, and no other metal atom has moved by over 1.6 Å, were counted. Those counts include a deeper search, from new starts and with more moves of anions, for the starting surface, the surface with 1 Me₂amd on its Al atom and 1 F fewer, the surface with 2 Me₂amd on its Al atom and 2 F fewer and the surface without its Al atom and 3 F. The prepared surface stays the start unless DFT puts another form over 0.1 eV lower. A further search began from a form of the state before that DFT had relaxed. The vacancy was also searched without the limit on moves. More starts were then made from these states' forms and their relatives' (with other ligands, or more or fewer, on this slab or a like one), and most were first relaxed and ranked with a second learned potential. Such a start led DFT to the given form of [the starting surface], [the surface with 1 Me₂amd on its Al atom and 1 F fewer], [the surface with 2 Me₂amd on its Al atom and 2 F fewer], [the surface without its Al atom and 3 F] and [the surface without its Al atom and 3 F, with its other metal atoms free to change sites]. This record's counts and times leave out that ranking, and the starts that weren't kept. Molecules' shapes and spins were searched with the learned potential OrbMol-v2. DFT relaxed the lowest one or few of each, and its own lowest is given. A lower form may exist."}, "known_errors": ["This sort missed our check against the temperatures at which chlorosilanes and TiCl₄ begin to etch fluoride powders, which tests only an order. Over 17 cases, the energy of an atom's whole removal from one flat face in r²SCAN+rVV10 put 28 of 38 like pairs (74%) in the measured order, where the mark was 75% and chance gives 50%. Those cases rest on seven slabs, and no other ligand or sort of surface was tested.", "A search with twice the effort and another seed led DFT to a form of one of the changed surfaces over 0.1 eV lower in 11 of 46 repeated cases (by up to 1.33 eV). Those repeats were made without any deeper search. On halides, slabs with 1.5 to 2.1 times the atoms changed 12 cases' energies by 0.076 eV on average (2.1% of their mean size), and by at most 0.22. VASP, on the same structures and where it found the same total moments, changed 26 cases' energies by 0.035 eV on average (1.3% of their mean size), and by at most 0.18. A finer k-mesh changed 24 cases' energies by 0.007 eV on average (0.2% of their mean size), and by at most 0.08.", "With two or more ligands on the atom, one search alone can miss a far lower form. ", "Molecules and crystals passed our check of the changes between like cases, against measured or tabulated enthalpies, which include the vibrations that these energies lack. r²SCAN+rVV10's mean errors, with their shares of the enthalpies' mean size, were 0.17 eV (5%) for 19 sublimations of halides, 0.10 eV (9%) for 13 gaseous dimers and adducts, 0.31 eV (33%) for 9 gas reactions that each exchange two to four F for Cl (half of it from InF₃ alone) and 0.33 eV (35%) for 4 reactions that form gaseous acetylacetonates. In the first two groups its values mostly lie above the enthalpies. On r²SCAN+rVV10's structures the four shares were 4, 8, 50 and 52% in HSE06-D3(BJ); 11, 10, 39 and 46% in rev-vdW-DF2; 43, 42, 41 and 53% in RPBE; 4, 5, 35 and 24% in ωB97M-V.", "Energies are electronic ones, extrapolated to no smearing, with no zero-point, thermal or entropy terms and no spin–orbit coupling. They hold for this slab and coverage, and the slab's size wasn't varied for this case.", "These are differences between minima. No barrier was calculated, nor any decomposition of the ligands, and each gas is the one written molecule, though some would condense or form larger ones."], "doubts": ["An amorphous surface has many unlike sites, and this is one site of one small model."], "values": [{"quantity": "energy to take up the last ligand from its acid", "definition": "[the surface with 1 Me₂amd on its Al atom and 1 F fewer] + H(Me₂amd) → [the surface with 2 Me₂amd on its Al atom and 2 F fewer] + HF", "eV": {"r²SCAN+rVV10": 1.32, "HSE06-D3(BJ)": 1.35, "rev-vdW-DF2": 1.42, "RPBE": 2.89, "ωB97M-V": 1.17}, "agreement": "The 4 methods with dispersion agree on the sign, and span 0.25 eV, or 19% of r²SCAN+rVV10's value. RPBE, without dispersion, has the same sign as r²SCAN+rVV10."}, {"quantity": "energy for the atom to leave with its ligands", "definition": "[the surface with 2 Me₂amd on its Al atom and 2 F fewer] → [the surface without its Al atom and 3 F] + AlF(Me₂amd)₂", "eV": {"r²SCAN+rVV10": 4.94, "HSE06-D3(BJ)": 4.59, "rev-vdW-DF2": 3.95, "RPBE": 0.25, "ωB97M-V": 5.04}, "agreement": "The 4 methods with dispersion agree on the sign, and span 1.09 eV, or 22% of r²SCAN+rVV10's value. RPBE, without dispersion, has the same sign as r²SCAN+rVV10."}, {"quantity": "energy for the atom to leave as its plain halide", "definition": "[the starting surface] → [the surface without its Al atom and 3 F] + AlF₃", "eV": {"r²SCAN+rVV10": 5.57, "HSE06-D3(BJ)": 5.24, "rev-vdW-DF2": 4.59, "RPBE": 2.79, "ωB97M-V": 5.41}, "agreement": "The 4 methods with dispersion agree on the sign, and span 0.98 eV, or 18% of r²SCAN+rVV10's value. RPBE, without dispersion, has the same sign as r²SCAN+rVV10."}, {"quantity": "energy of the whole removal from this site", "definition": "[the starting surface] + 2 H(Me₂amd) → [the surface without its Al atom and 3 F] + AlF(Me₂amd)₂ + 2 HF", "eV": {"r²SCAN+rVV10": 5.77, "HSE06-D3(BJ)": 5.3, "rev-vdW-DF2": 4.84, "RPBE": 3.33, "ωB97M-V": 5.63}, "agreement": "The 4 methods with dispersion agree on the sign, and span 0.93 eV, or 16% of r²SCAN+rVV10's value. RPBE, without dispersion, has the same sign as r²SCAN+rVV10."}, {"quantity": "energy of the vacancy's healing", "definition": "[the surface without its Al atom and 3 F] → [the surface without its Al atom and 3 F, with its other metal atoms free to change sites]", "eV": {"HSE06-D3(BJ)": -0.72, "rev-vdW-DF2": -0.57, "RPBE": -0.14, "ωB97M-V": -0.73}}], "notes": ["With 1 Me₂amd, 1 of the surface's own O has changed site. That state's energy includes this, on which the methods can differ much.", "In the search for the surface with 2 Me₂amd on its Al atom and 2 F fewer, DFT met a form 0.13 eV lower in which a ligand was no longer bonded to the reacting atom. That form was passed over, so the state may be metastable.", "With 2 Me₂amd, 1 of the surface's own O has changed site. That state's energy includes this, on which the methods can differ much.", "Around the vacancy, 1 of the surface's own O has changed site. That state's energy includes this, on which the methods can differ much.", "The energies of leaving and removal are to the vacancy at the atom's own site. Adding the energy of healing gives them once its neighbours have moved."], "states": {"about": "All of these are r²SCAN+rVV10's, unless a key names another method. An atom's number is its place in the cell, and a bonded neighbour is any atom within about 1.3 times the sum of the covalent radii. A slab's gap and edges are those of the whole thin slab at its k-points, surface states and underside included, so they aren't the material's own. Where a molecule has no bound empty level, its LUMO is a state of its box. The dipole is the whole cell's, and is positive where its positive end is on top. Numbers differ from state to state. Positions are those of the reacting atom, its ligands and their bonded neighbours, or of the atoms around a vacancy, with the vacuum along +z.", "each": [{"state": "the starting surface", "formula": "Al₃₆O₃₆F₃₆", "other_starts_relaxed_by_dft_lie_higher_by_eV": [0.05, 0.17, 0.21], "bonded_neighbours_Å": {"Al1": "F51 1.67, F59 1.93, F38 1.97, F57 2.10, O92 1.83, O83 1.92"}, "bonds_that_tie_it_to_the_surface_Å": {"Al1": [1.83, 1.92, 1.93, 1.97, 2.1]}, "bader_charges_e": {"Al1": 2.63}, "gap_eV": {"r²SCAN+rVV10": 4.72, "HSE06-D3(BJ)": 5.81}, "band_edges_from_the_vacuum_eV": {"r²SCAN+rVV10": {"highest_filled": -8.17, "lowest_empty": -3.46}, "HSE06-D3(BJ)": {"highest_filled": -9.03, "lowest_empty": -3.23}}, "dipole_e_Å": -0.18, "positions_Å": "Al1 8.30 4.44 13.32; F38 10.25 4.76 13.24; F51 8.59 3.05 14.20; F57 8.59 6.01 14.68; F59 6.50 4.71 13.95; O83 7.48 3.70 11.75; O92 8.21 5.95 12.31"}, {"state": "the surface with 1 Me₂amd on its Al atom and 1 F fewer", "formula": "Al₃₆C₄H₉N₂O₃₆F₃₅", "other_starts_relaxed_by_dft_lie_higher_by_eV": [0.16, 0.16, 0.53, 0.54, 0.61, 0.61, 0.82], "bonded_neighbours_Å": {"Al1": "O91 1.84, O82 1.91, F51 1.86, F38 1.94, F58 1.99, N108 1.95"}, "bonds_that_tie_it_to_the_surface_Å": {"Al1": [1.84, 1.86, 1.91, 1.94, 1.99]}, "ligands'_bonds_to_metal_atoms_Å": ["Me₂amd: N108–Al1 1.95, N112–Al3 1.89"], "rise_from_its_starting_place_Å": 0.01, "bader_charges_e": {"Al1": 2.61, "N108": -1.44, "N112": -1.48, "sum over the ligands": -0.78}, "gap_eV": {"r²SCAN+rVV10": 3.92, "HSE06-D3(BJ)": 4.79}, "dipole_e_Å": 0.53}, {"state": "the surface with 2 Me₂amd on its Al atom and 2 F fewer", "formula": "Al₃₆C₈H₁₈N₄O₃₆F₃₄", "other_starts_relaxed_by_dft_lie_higher_by_eV": [0.35, 0.63, 0.78], "bonded_neighbours_Å": {"Al1": "O90 1.86, O81 1.95, F57 1.91, F38 2.08, N107 2.03, N122 2.11"}, "bonds_that_tie_it_to_the_surface_Å": {"Al1": [1.86, 1.91, 1.95, 2.08]}, "ligands'_bonds_to_metal_atoms_Å": ["Me₂amd: N107–Al1 2.03, N111–Al3 1.93", "Me₂amd: N122–Al1 2.11, N122–Al30 2.47, N126–Al30 1.89"], "rise_from_its_starting_place_Å": 0.18, "bader_charges_e": {"Al1": 2.59, "N107": -1.42, "N111": -1.46, "N122": -1.36, "N126": -1.49, "sum over the ligands": -1.6}, "gap_eV": {"r²SCAN+rVV10": 3.45, "HSE06-D3(BJ)": 4.44}, "band_edges_from_the_vacuum_eV": {"r²SCAN+rVV10": {"highest_filled": -5.47, "lowest_empty": -2.02}, "HSE06-D3(BJ)": {"highest_filled": -6.04, "lowest_empty": -1.6}}, "dipole_e_Å": 1.37, "positions_Å": "Al1 8.16 4.39 13.50; Al3 8.13 7.42 13.64; Al30 7.39 0.56 14.12; F38 10.19 4.78 13.29; F57 6.27 4.52 13.81; O81 7.53 3.68 11.80; O90 8.16 5.95 12.49; N107 8.16 5.22 15.36; C108 7.07 4.87 16.28; C109 9.01 6.15 15.82; C110 9.37 6.28 17.27; N111 9.49 7.01 14.95; C112 10.47 7.99 15.39; H113 6.29 5.64 16.26; H114 7.41 4.79 17.31; H115 6.61 3.93 16.00; H116 10.43 6.49 17.37; H117 9.14 5.40 17.85; H118 8.83 7.13 17.71; H119 10.67 8.68 14.58; H120 10.11 8.58 16.24; H121 11.43 7.53 15.65; N122 8.72 2.61 14.49; C123 10.19 2.50 14.48; C124 8.31 2.25 15.76; C125 9.06 2.63 17.00; N126 7.33 1.39 15.81; C127 6.72 0.94 17.05; H128 10.50 2.54 13.44; H129 10.51 1.55 14.94; H130 10.71 3.29 15.01; H131 9.74 1.81 17.26; H132 8.38 2.76 17.84; H133 9.64 3.53 16.85; H134 5.95 0.22 16.82; H135 7.46 0.47 17.71; H136 6.27 1.78 17.59"}, {"state": "H(Me₂amd)", "formula": "C₄H₁₀N₂", "other_starts_relaxed_by_dft_lie_higher_by_eV": [0.05], "bonded_neighbours_Å": {"H1": "N2 1.00"}, "bader_charges_e": {"H1": 0.39, "N6": -1.24}}, {"state": "HF", "formula": "HF", "bonded_neighbours_Å": {"H1": "F2 0.92"}, "bader_charges_e": {"H1": 0.72, "F2": -0.72}}, {"state": "the surface without its Al atom and 3 F", "formula": "Al₃₅O₃₆F₃₃", "other_starts_relaxed_by_dft_lie_higher_by_eV": [0.07, 0.2, 0.29, 0.48], "bonded_neighbours_Å": {"F53": "Al2 1.87, Al7 2.02, Al22 2.11", "F55": "Al20 1.65", "O79": "Al6 1.68, Al22 1.73", "F37": "Al30 1.81, Al2 2.04", "Al22": "O79 1.73, O78 1.76, O81 1.82, O70 1.88, F53 2.11", "Al2": "O77 1.79, O100 1.83, O98 1.85, F53 1.87, F37 2.04", "Al30": "O94 1.76, O83 1.76, F37 1.81, F41 1.97, F54 2.11", "Al7": "O77 1.74, O97 1.76, O70 1.77, O83 1.82, F53 2.02"}, "gap_eV": {"r²SCAN+rVV10": 4.29, "HSE06-D3(BJ)": 5.41}, "dipole_e_Å": -0.19, "positions_Å": "Al2 20.20 7.27 13.61; Al7 21.09 7.03 10.95; Al22 18.78 5.18 10.91; Al30 23.31 5.81 12.74; F37 21.96 6.26 13.87; F53 20.14 5.91 12.34; F55 18.23 4.63 14.16; O79 19.24 3.65 11.57"}, {"state": "AlF(Me₂amd)₂", "formula": "AlC₈H₁₈N₄F", "bonded_neighbours_Å": {"Al1": "F2 1.68, N18 1.92, N3 1.92, N22 2.00, N7 2.00, C20 2.38, C5 2.38"}, "bader_charges_e": {"Al1": 2.56, "F2": -0.9, "N3": -1.46, "N7": -1.42, "N18": -1.46, "N22": -1.43}, "homo_lumo_gap_eV": {"r²SCAN+rVV10": 4.32, "HSE06-D3(BJ)": 4.81}, "positions_Å": "Al1 9.68 10.57 9.75; F2 9.97 11.30 11.23; N3 10.69 9.03 9.24; C4 11.84 8.58 8.50; C5 9.81 8.19 9.80; C6 9.99 6.71 9.83; N7 8.81 8.86 10.33; C8 7.77 8.26 11.13; H9 12.36 9.45 8.11; H10 12.55 8.02 9.12; H11 11.58 7.95 7.64; H12 10.09 6.33 8.81; H13 9.16 6.20 10.31; H14 10.92 6.45 10.35; H15 8.17 7.69 11.98; H16 7.14 9.04 11.53; H17 7.13 7.58 10.54; N18 8.34 11.29 8.58; C19 6.96 11.18 8.19; C20 9.21 12.12 8.00; C21 8.82 13.08 6.93; N22 10.42 11.95 8.50; C23 11.54 12.78 8.16; H24 6.49 10.40 8.78; H25 6.85 10.90 7.13; H26 6.40 12.11 8.35; H27 9.67 13.67 6.58; H28 8.05 13.76 7.29; H29 8.40 12.54 6.07; H30 11.86 12.66 7.12; H31 11.36 13.84 8.34; H32 12.39 12.49 8.80"}, {"state": "AlF₃", "formula": "AlF₃", "bonded_neighbours_Å": {"Al1": "F4 1.63, F3 1.63, F2 1.63"}, "bader_charges_e": {"Al1": 2.6, "F4": -0.87}}, {"state": "the surface without its Al atom and 3 F, with its other metal atoms free to change sites", "formula": "Al₃₅O₃₆F₃₃", "other_starts_relaxed_by_dft_lie_higher_by_eV": [0.17, 0.2, 0.35, 0.63, 0.95, 1.04], "bonded_neighbours_Å": {"Al34": "F50 1.65, O79 1.75, O88 1.78, O98 1.83", "F50": "Al34 1.65", "O88": "Al34 1.78, Al7 1.92, Al2 2.00, Al22 2.03", "O79": "Al34 1.75, Al6 1.76, Al22 1.91", "Al2": "O77 1.76, O98 1.86, O88 2.00, F54 1.80, F37 1.88", "F37": "Al30 1.85, Al2 1.88", "Al20": "F40 1.66, O81 1.78, O86 1.79, O98 1.84", "Al30": "O83 1.74, O94 1.74, F37 1.85, F41 1.93, F55 2.10"}, "gap_eV": {"r²SCAN+rVV10": 4.68, "HSE06-D3(BJ)": 5.76}, "dipole_e_Å": -0.18}]}, "run_times": ["r²SCAN+rVV10 relaxation in our DFT code, with the learned potential PET-MAD choosing the steps, 34 runs (104 to 136 atoms): 40 to 340 s each on 16 vCPUs (AMD EPYC, AMD EPYC 9755, Intel Xeon, Intel Xeon 6975P-C).", "r²SCAN+rVV10 single point in our DFT code, with a search for lower electronic states, 34 runs (104 to 136 atoms): 45 to 262 s each on 16 vCPUs (AMD EPYC, AMD EPYC 9755, Intel Xeon, Intel Xeon 6975P-C).", "search for low forms with the learned potential PET-MAD and D3(BJ), 12 runs (104 to 136 atoms): 757 to 4,035 s each on 16 vCPUs (AMD EPYC, Intel Xeon).", "search for low forms with the learned potential PET-MAD and D3(BJ) (108 atoms): 3,454 s on 32 vCPUs (AMD EPYC).", "rev-vdW-DF2 single point in our DFT code, with a search for lower electronic states, 5 runs (104 to 136 atoms): 74 to 114 s each on 16 vCPUs (AMD EPYC 9755).", "RPBE single point in our DFT code, with a search for lower electronic states, 5 runs (104 to 136 atoms): 40 to 69 s each on 16 vCPUs (AMD EPYC 9755).", "HSE06-D3(BJ) single point in our DFT code, with a search for lower electronic states, 5 runs (104 to 136 atoms): 12 to 19 s each on one H100.", "ωB97M-V single point in our DFT code, with a search for lower electronic states, 5 runs (104 to 136 atoms): 28 to 44 s each on one H100.", "search for a molecule's low forms with the learned potential OrbMol-v2, 4 runs (2 to 32 atoms): 16 to 201 s each on 8 vCPUs (AMD EPYC).", "r²SCAN+rVV10 relaxation of a molecule in our DFT code, with the learned potential OrbMol-v2 choosing the steps, 5 runs (2 to 32 atoms): 12 to 93 s each on 16 vCPUs (AMD EPYC).", "r²SCAN+rVV10 single point of a molecule in our DFT code, with a search for lower electronic states, 4 runs (2 to 16 atoms): 29 to 47 s each on 8 vCPUs (AMD EPYC).", "rev-vdW-DF2 single point of a molecule in our DFT code, with a search for lower electronic states, 3 runs (2 to 16 atoms): 18 to 47 s each on 8 vCPUs (AMD EPYC).", "RPBE single point of a molecule in our DFT code, with a search for lower electronic states, 3 runs (2 to 16 atoms): 9 to 29 s each on 8 vCPUs (AMD EPYC).", "HSE06-D3(BJ) single point of a molecule in our DFT code, with a search for lower electronic states, 2 runs (16 to 32 atoms): 27 to 95 s each on 16 vCPUs (AMD EPYC, Intel Xeon).", "ωB97M-V single point of a molecule in our DFT code, with a search for lower electronic states, 2 runs (16 to 32 atoms): 129 to 663 s each on 16 vCPUs (AMD EPYC, Intel Xeon).", "HSE06-D3(BJ) single point of a molecule in our DFT code, with a search for lower electronic states, 2 runs (2 to 4 atoms): 19 to 20 s each on 8 vCPUs (AMD EPYC).", "ωB97M-V single point of a molecule in our DFT code, with a search for lower electronic states, 2 runs (2 to 4 atoms): 63 to 66 s each on 8 vCPUs (AMD EPYC).", "r²SCAN+rVV10 single point of a molecule in our DFT code, with a search for lower electronic states (32 atoms): 78 s on 16 vCPUs (Intel Xeon).", "rev-vdW-DF2 single point of a molecule in our DFT code, with a search for lower electronic states (32 atoms): 58 s on 16 vCPUs (Intel Xeon).", "RPBE single point of a molecule in our DFT code, with a search for lower electronic states (32 atoms): 30 s on 16 vCPUs (Intel Xeon)."]}